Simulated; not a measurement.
{"material": "amorphous SiO₂/largely crystalline HfO₂ with an oxide layer of 75% Nb and 25% Y", "family": "dipole layers between amorphous silica and largely crystalline hafnia", "design": {"dopant": "Y", "codopant": "Nb", "share": 75}, "added_cations_1e14_per_cm2": {"Nb": 5.44, "Y": 1.81}, "method": "Learned potentials made this structure. NEP89 quenched the two films, and PET-MAD relaxed them, and then, with every mass set to 25 u, melted the middle of the stack at 5000 K, held it at 3200 K for 4.5 ps, cooled it to 1400 K in 9 ps and then to 100 K, and relaxed it. r²SCAN at 500 eV (PAW, Γ point, dipole correction) then relaxed it for up to 12 steps, towards 0.12 eV/Å. Atoms tagged 0 stayed where the potentials put them, and those tagged 2 moved as one body. The undoped stacks' and crystalline oxides' values were calculated beforehand in the DFT code, with the same PAW files. A threshold shift is the vacuum step of a blank, which is the same stack with a layer of HfO₂, less this stack's.", "check_against_measurements": "This method missed its check: for six elements, differences between mean shifts were 0.32 V off, where 0.25 was allowed and predicting no change gives 0.44. That supports a large change's direction, and not its size. The other quantities are unchecked. No measured shift was compared for Nb. Measured with Y alone, in other stacks: −0.14 V for 0.1 nm of its oxide, and −0.22 V for 0.7 nm (Zheng et al., IEEE Transactions on Electron Devices, 2022).", "limits": "There is no silicon channel, gate metal or fixed charge, and the layer was put at the interface by hand. The potentials have no explicit long-range electrostatics. PET-MAD's energies favour large dipoles more than r²SCAN's do, so it probably exaggerates differences between layers. The slab's free faces can set its gap. The melt's height is fixed by an assumed volume for each oxide, which the added thickness mostly repeats.", "note": "This is one small glass. Its step scatters from glass to glass by 0.6 to 1.2 V, depending on the layer, so only the mean of many is a prediction. A state's shares are as the DFT code divides it among the atoms, and another division would give other shares.", "zero_of_the_shifts": "The blank only adds HfO₂ to HfO₂, which should shift nothing, yet its vacuum step lies 0.26 ± 0.05 V from that of the stack with no layer, for an unknown cause. So the zero of these shifts is unsure by about that much, and those from the blank were mostly more negative than the measured ones. This layer's mean shift is negative from the blank and positive from the stack with no layer, so the calculation doesn't show which way it moves a threshold.", "threshold_shift_of_all_cells_V": {"mean": -0.268, "standard_error": 0.062, "cells": 126, "mean_from_the_stack_with_no_layer": 0.007}, "left_out_of_the_mean_because": "the gap was under 0.2 eV", "r2SCAN": {"vacuum_step_hafnia_less_silica_eV": -3.096, "slab_gap_eV": 0.035, "highest_filled_state_shares": {"Si": 0.05, "O": 0.95, "Hf": 0.0, "Nb": 0.0, "Y": 0.0}, "lowest_empty_state_shares": {"Si": 0.0, "O": 0.33, "Hf": 0.07, "Nb": 0.59, "Y": 0.01}, "threshold_shift_V": 1.623, "largest_force_left_eV_per_angstrom": 0.102, "dopants": {"Nb": {"effective_coordination_number": 4.8, "oxygen_bond_angstrom": 1.92, "share_of_its_oxygens_on_Si": 0.2, "share_of_its_oxygens_on_Hf": 0.52}, "Y": {"effective_coordination_number": 5.28, "oxygen_bond_angstrom": 2.293, "share_of_its_oxygens_on_Si": 0.09, "share_of_its_oxygens_on_Hf": 0.64}}, "Si_O_Si_bridges": 44, "oxygens_on_one_Si": 8, "O_O_bonds": 0}, "structure_from_the_learned_potentials": {"cell_angstrom": [10.5, 10.5, 30.0], "elements": "Si Si O O O O O Si O O Si O O O Si O O O Si O O Si Si O O O O Si O O O O Si O Si O Si O Si O O O O O Si O Si Si Si O O Si Si O O O O O O Si O O O O O Si O Si Si O Si O O O O Hf O Hf Hf Hf O O O O O O Hf Hf Hf O O O Hf Hf Hf O O O O O Hf O O O O Hf Hf O O Hf O Hf O O O Hf Hf O O O Hf Hf O O Hf O Hf Hf O Hf O Hf O O O O O O O O O O O O O Nb O Nb Nb O Y O O O O O O O Y O Nb O Nb O O O O Nb O O", "tags": "00011101010000001100100100011011000111101101111110000000010110110001011022212212211211211212211211212222111122221212121212111122212211111111222211111111111111111111111111", "positions_angstrom": [[7.484, 8.54, 6.362], [7.099, 0.85, 6.35], [1.597, 6.34, 6.02], [3.298, 0.934, 14.868], [5.644, 4.702, 12.468], [6.066, 4.098, 15.231], [4.735, 9.194, 9.028], [1.658, 8.85, 11.666], [6.748, 2.186, 5.484], [10.201, 0.872, 11.615], [2.865, 2.581, 6.487], [6.34, 3.605, 7.595], [8.898, 7.745, 6.409], [1.711, 3.65, 6.05], [1.023, 4.974, 6.661], [5.766, 0.5, 7.25], [2.396, 5.298, 12.782], [8.264, 4.378, 12.042], [5.43, 6.338, 6.126], [4.28, 2.982, 5.847], [6.663, 2.513, 11.301], [6.027, 9.98, 8.501], [9.657, 0.68, 8.181], [1.641, 2.213, 13.012], [5.428, 6.012, 7.741], [2.886, 7.628, 7.976], [1.308, 4.886, 8.263], [1.983, 4.686, 11.316], [1.605, 6.044, 10.472], [9.919, 5.189, 6.469], [6.62, 0.314, 9.762], [10.269, 6.004, 12.683], [6.574, 5.019, 8.377], [10.076, 2.051, 8.975], [5.82, 3.424, 6.054], [1.907, 1.589, 10.363], [5.811, 1.241, 10.807], [0.537, 1.324, 15.453], [1.225, 6.376, 13.328], [6.456, 7.503, 5.696], [4.463, 1.695, 10.101], [9.642, 5.335, 10.097], [7.07, 8.876, 7.91], [1.822, 7.797, 12.876], [6.767, 4.127, 11.429], [6.512, 4.8, 9.976], [9.744, 4.864, 11.63], [0.954, 5.421, 16.268], [9.569, 10.013, 10.951], [3.097, 2.569, 8.086], [2.08, 8.963, 5.89], [1.762, 10.338, 6.721], [2.645, 7.499, 6.372], [8.332, 1.097, 7.37], [2.472, 10.2, 8.164], [7.482, 9.965, 5.55], [10.321, 6.966, 8.42], [2.613, 8.646, 10.385], [4.007, 6.961, 5.682], [0.49, 5.819, 9.314], [7.32, 0.766, 14.675], [2.395, 1.121, 5.966], [9.335, 10.059, 9.36], [3.097, 3.85, 10.529], [0.201, 0.15, 7.05], [9.241, 6.435, 7.299], [7.943, 5.784, 7.99], [1.28, 1.183, 11.787], [3.154, 8.936, 8.898], [0.103, 8.792, 11.215], [3.095, 2.433, 9.689], [5.884, 4.93, 5.398], [5.592, 4.184, 22.586], [5.594, 7.685, 22.579], [8.12, 0.691, 22.78], [10.466, 7.59, 20.451], [8.117, 7.689, 22.777], [4.335, 0.684, 24.163], [6.079, 3.804, 17.22], [9.585, 4.187, 24.175], [2.865, 7.682, 22.77], [4.503, 3.954, 18.537], [0.875, 3.813, 15.89], [0.345, 0.698, 22.582], [2.26, 5.803, 17.129], [3.973, 7.636, 18.636], [4.337, 4.183, 24.168], [5.364, 0.618, 20.481], [2.724, 9.39, 19.19], [5.625, 2.437, 24.543], [6.824, 5.812, 17.26], [0.341, 4.185, 22.592], [9.586, 7.688, 24.164], [8.6, 5.748, 18.356], [0.227, 4.127, 20.487], [3.186, 2.43, 24.598], [1.512, 9.525, 20.904], [9.43, 2.412, 20.864], [0.377, 9.439, 24.526], [9.488, 9.431, 20.606], [1.754, 9.435, 23.059], [0.343, 7.684, 22.581], [2.869, 0.688, 22.772], [3.187, 9.433, 24.584], [1.435, 5.908, 20.886], [0.169, 0.637, 20.53], [5.496, 4.285, 20.467], [7.094, 4.062, 19.07], [8.436, 5.943, 24.596], [9.589, 0.689, 24.166], [5.596, 0.695, 22.584], [1.75, 2.435, 23.072], [9.54, 3.662, 18.716], [5.625, 9.436, 24.53], [4.224, 9.361, 20.6], [7.002, 5.937, 23.068], [2.908, 2.44, 19.237], [8.117, 4.188, 22.789], [1.436, 0.808, 18.957], [3.187, 5.938, 24.594], [5.396, 7.622, 20.397], [7.004, 9.439, 23.067], [1.541, 2.399, 20.928], [6.795, 0.787, 18.989], [8.008, 9.418, 19.159], [6.814, 2.401, 20.929], [4.334, 7.682, 24.158], [1.749, 5.932, 23.071], [8.438, 9.438, 24.595], [2.612, 6.044, 19.063], [0.376, 5.94, 24.542], [7.001, 2.439, 23.074], [9.335, 0.88, 18.872], [4.005, 0.648, 18.846], [6.768, 9.471, 20.91], [5.418, 9.919, 16.517], [6.651, 5.985, 20.915], [9.481, 5.742, 20.288], [6.476, 8.126, 18.766], [1.686, 4.085, 19.042], [8.438, 2.437, 24.602], [5.625, 5.936, 24.535], [0.377, 2.434, 24.545], [2.866, 4.184, 22.786], [7.776, 2.41, 17.197], [8.12, 2.354, 19.45], [8.258, 9.714, 11.902], [4.768, 4.873, 14.201], [6.934, 10.061, 13.206], [2.579, 2.124, 17.094], [5.445, 7.644, 16.82], [4.318, 2.464, 20.669], [1.071, 6.292, 14.908], [9.062, 7.677, 18.839], [3.378, 3.761, 14.717], [1.421, 7.726, 19.072], [10.043, 5.737, 17.039], [5.558, 0.322, 12.152], [0.2, 2.134, 17.373], [0.564, 3.879, 11.542], [6.963, 0.719, 16.519], [4.645, 6.461, 15.083], [1.956, 2.342, 14.847], [8.032, 9.856, 17.109], [5.332, 1.906, 16.766], [4.179, 5.845, 20.423], [2.75, 9.619, 17.129], [3.765, 0.571, 16.634], [1.994, 10.307, 12.275], [6.408, 8.628, 14.021]]}, "structure_after_r2SCAN": {"cell_angstrom": [10.5, 10.5, 30.0], "elements": "Si Si O O O O O Si O O Si O O O Si O O O Si O O Si Si O O O O Si O O O O Si O Si O Si O Si O O O O O Si O Si Si Si O O Si Si O O O O O O Si O O O O O Si O Si Si O Si O O O O Hf O Hf Hf Hf O O O O O O Hf Hf Hf O O O Hf Hf Hf O O O O O Hf O O O O Hf Hf O O Hf O Hf O O O Hf Hf O O O Hf Hf O O Hf O Hf Hf O Hf O Hf O O O O O O O O O O O O O Nb O Nb Nb O Y O O O O O O O Y O Nb O Nb O O O O Nb O O", "tags": "00011101010000001100100100011011000111101101111110000000010110110001011022212212211211211212211211212222111122221212121212111122212211111111222211111111111111111111111111", "positions_angstrom": [[7.484, 8.54, 6.362], [7.099, 0.85, 6.35], [1.597, 6.34, 6.02], [3.674, 0.683, 14.756], [5.803, 4.682, 12.465], [6.319, 3.867, 15.18], [4.735, 9.194, 9.028], [1.7, 8.724, 11.658], [6.748, 2.186, 5.484], [10.226, 0.718, 11.6], [2.865, 2.581, 6.487], [6.34, 3.605, 7.595], [8.898, 7.745, 6.409], [1.711, 3.65, 6.05], [1.023, 4.974, 6.661], [5.766, 0.5, 7.25], [2.514, 5.169, 12.721], [8.365, 4.245, 12.012], [5.43, 6.338, 6.126], [4.28, 2.982, 5.847], [6.662, 2.463, 11.3], [6.027, 9.98, 8.501], [9.657, 0.68, 8.181], [1.719, 2.078, 12.956], [5.428, 6.012, 7.741], [2.886, 7.628, 7.976], [1.308, 4.886, 8.263], [2.063, 4.614, 11.246], [1.67, 5.998, 10.46], [9.919, 5.189, 6.469], [6.667, 0.267, 9.768], [10.374, 5.827, 12.773], [6.574, 5.019, 8.377], [10.076, 2.051, 8.975], [5.82, 3.424, 6.054], [1.948, 1.481, 10.343], [5.844, 1.167, 10.816], [0.936, 0.986, 15.416], [1.365, 6.213, 13.321], [6.456, 7.503, 5.696], [4.479, 1.573, 10.106], [9.7, 5.371, 10.152], [7.07, 8.876, 7.91], [1.863, 7.673, 12.875], [6.869, 4.059, 11.385], [6.556, 4.779, 9.976], [9.838, 4.771, 11.629], [1.338, 5.105, 16.213], [9.624, 9.875, 10.868], [3.097, 2.569, 8.086], [2.08, 8.963, 5.89], [1.762, 10.338, 6.721], [2.645, 7.499, 6.372], [8.332, 1.097, 7.37], [2.472, 10.2, 8.164], [7.482, 9.965, 5.55], [10.321, 6.966, 8.42], [2.677, 8.583, 10.394], [4.007, 6.961, 5.682], [0.517, 5.831, 9.313], [7.67, 0.46, 14.592], [2.395, 1.121, 5.966], [9.373, 9.973, 9.298], [3.175, 3.756, 10.495], [0.201, 0.15, 7.05], [9.241, 6.435, 7.299], [7.943, 5.784, 7.99], [1.303, 1.047, 11.737], [3.154, 8.936, 8.898], [0.167, 8.659, 11.146], [3.128, 2.338, 9.668], [5.884, 4.93, 5.398], [6.054, 3.844, 22.505], [6.056, 7.345, 22.498], [8.582, 0.351, 22.699], [10.932, 7.258, 20.371], [8.579, 7.349, 22.696], [4.797, 0.344, 24.082], [6.526, 3.484, 17.127], [10.047, 3.847, 24.094], [3.327, 7.341, 22.689], [4.967, 3.608, 18.463], [1.236, 3.5, 15.834], [0.807, 0.357, 22.5], [2.674, 5.447, 17.05], [4.424, 7.319, 18.547], [4.799, 3.842, 24.087], [5.822, 0.286, 20.39], [3.19, 9.061, 19.09], [6.087, 2.096, 24.462], [7.29, 5.489, 17.186], [0.803, 3.845, 22.511], [10.048, 7.348, 24.083], [9.021, 5.407, 18.333], [0.687, 3.786, 20.408], [3.648, 2.09, 24.516], [1.978, 9.184, 20.824], [9.895, 2.07, 20.8], [0.839, 9.099, 24.445], [9.953, 9.098, 20.535], [2.216, 9.095, 22.978], [0.805, 7.343, 22.5], [3.331, 0.348, 22.691], [3.649, 9.092, 24.503], [1.907, 5.581, 20.808], [0.624, 0.299, 20.448], [5.954, 3.95, 20.377], [7.545, 3.742, 19.007], [8.898, 5.603, 24.515], [10.051, 0.349, 24.085], [6.058, 0.355, 22.503], [2.212, 2.095, 22.99], [9.996, 3.326, 18.664], [6.087, 9.096, 24.449], [4.684, 9.025, 20.519], [7.464, 5.597, 22.987], [3.374, 2.106, 19.167], [8.579, 3.848, 22.708], [1.893, 0.479, 18.888], [3.649, 5.598, 24.513], [5.848, 7.29, 20.299], [7.466, 9.099, 22.986], [2.007, 2.054, 20.858], [7.238, 0.452, 18.902], [8.473, 9.083, 19.081], [7.275, 2.063, 20.861], [4.796, 7.342, 24.077], [2.211, 5.592, 22.99], [8.9, 9.098, 24.514], [3.061, 5.719, 18.963], [0.838, 5.599, 24.461], [7.463, 2.099, 22.992], [9.786, 0.523, 18.799], [4.464, 0.322, 18.779], [7.233, 9.139, 20.83], [5.839, 9.636, 16.462], [7.116, 5.655, 20.829], [9.954, 5.403, 20.245], [6.93, 7.802, 18.685], [2.153, 3.753, 18.985], [8.9, 2.097, 24.521], [6.087, 5.596, 24.454], [0.839, 2.094, 24.464], [3.328, 3.844, 22.705], [8.216, 2.096, 17.117], [8.569, 2.014, 19.369], [8.31, 9.49, 11.794], [5.006, 4.677, 14.192], [7.05, 9.855, 13.12], [3.027, 1.818, 17.042], [5.922, 7.373, 16.698], [4.783, 2.133, 20.606], [1.364, 6.054, 14.909], [9.507, 7.337, 18.804], [3.626, 3.51, 14.6], [1.87, 7.399, 18.982], [10.466, 5.416, 17.043], [5.664, 0.248, 12.182], [0.652, 1.802, 17.316], [0.651, 3.795, 11.472], [7.397, 0.393, 16.444], [4.897, 6.233, 15.127], [2.271, 2.054, 14.714], [8.465, 9.519, 17.027], [5.771, 1.594, 16.678], [4.646, 5.51, 20.314], [3.182, 9.346, 17.041], [4.175, 0.301, 16.51], [2.002, 10.184, 12.284], [6.523, 8.413, 13.937]]}, "run_times": ["melt and quench of 2 cells with the learned potential PET-MAD, 64 runs (170 atoms): 3,307 to 7,091 s each on 4 vCPUs (AMD EPYC, Intel Xeon).", "r²SCAN relaxation, 127 runs (170 atoms): 112 to 1,051 s each on 16 vCPUs (AMD EPYC, Intel Xeon).", "HSE06 single point, 4 runs (170 atoms): 429 to 949 s each on 16 vCPUs (AMD EPYC, Intel Xeon)."]}